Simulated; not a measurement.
{"formula": "C6H8KNO4", "space_group": "C2/c", "property": "band gap", "method": {"name": "HSE06, without phonons or spin–orbit coupling, but for the values that name the coupling", "program": "dft", "known_error": "In our tests on crystals other than halides to which it gave 4 to 6 eV, HSE06 missed 14 measured band gaps by 0.4 eV on average, nearly always too narrow, and 28 edges of absorption by as much, either way."}, "notes": ["HSE06's band edges were sought on its k-mesh, at points where the ground state's bands lie at or near their edges, and where its own levels pointed to a narrower gap. So a place that symmetry doesn't fix is usually taken from those bands, and is only rough.", "Coordinates of k are in the reciprocal axes of the conventional cell."], "values": {"band_gap_eV": 4.12, "gap_type": "indirect, but nearly direct", "valence_top_at": "zone-boundary point k = (1, 0, 0)", "conduction_bottom_at": "zone-boundary point k = (0.5, 0.5, 0)", "least_direct_gap_eV": 4.14, "least_direct_gap_at": "near k = (1, 0.39, 0)", "band_gap_with_spin_orbit_eV": 4.12}, "structure": {"cell": {"a": 23.589, "b": 5.223, "c": 14.166, "beta": 114.64}, "sites": [["K", "8f", 0.2304, 0.0747, 0.3882], ["C", "8f", 0.047, 0.4281, 0.9188], ["C", "8f", 0.0651, 0.1077, 0.157], ["C", "8f", 0.1133, 0.0942, 0.673], ["C", "8f", 0.1246, 0.2705, 0.5133], ["C", "8f", 0.1283, 0.2726, 0.7469], ["C", "8f", 0.1441, 0.0978, 0.6005], ["O", "8f", 0.0711, 0.3907, 0.502], ["O", "8f", 0.1492, 0.3137, 0.4537], ["O", "8f", 0.2031, 0.2368, 0.1903], ["O", "8f", 0.2212, 0.0834, 0.0622], ["N", "8f", 0.1902, 0.0752, 0.117], ["H", "8f", 0.0022, 0.369, 0.9157], ["H", "8f", 0.0253, 0.0828, 0.0818], ["H", "8f", 0.0415, 0.4832, 0.3457], ["H", "8f", 0.0481, 0.1, 0.218], ["H", "8f", 0.0786, 0.2647, 0.9348], ["H", "8f", 0.0838, 0.2986, 0.1565], ["H", "8f", 0.1065, 0.2779, 0.8008], ["H", "8f", 0.1631, 0.4168, 0.7557]], "relaxed_in": "r²SCAN+rVV10", "starting_structure": "a measured one from the Crystallography Open Database"}, "ground_state": {"method": "r²SCAN+rVV10", "program": "dft", "energy_above_hull_meV_per_atom": 360, "band_gap_eV": 3.24, "magnetic_order": "none"}, "notes_on_the_results": {"notes": ["Spin–orbit coupling doesn't change the gap in r²SCAN on this structure, and so is taken not to change HSE06's."]}, "run_times": {"this_property": ["HSE06 single point with band energies (80 atoms, 10 k-points, bands at 5 k-points): 31 s on 32 vCPUs (AMD EPYC).", "r²SCAN single point, 2 runs (80 atoms): 10 s (20 k-points) and 17 s (60 k-points) on 16 vCPUs (AMD EPYC).", "r²SCAN single point with band energies, 2 runs (80 atoms, 20 k-points): 37 s (bands at 44 k-points) and 53 s (bands at 59 k-points) on 16 vCPUs (AMD EPYC).", "r²SCAN+SOC single point with band energies (80 atoms, 20 k-points, with a search for the band edges over many further k-points): 62 s on 16 vCPUs (AMD EPYC).", "Together these used 64 vCPU-minutes.", "Of these, the runs added for a study of the band edges with spin–orbit coupling (methods run: r²SCAN, r²SCAN+SOC) used 48 vCPU-minutes.", "A calculation may also rest on runs that weren't added for it."]}}